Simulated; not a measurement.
{"material": "amorphous Mg₀.₉Nb₀.₁O₁.₁₅ on 4H-SiC", "family": "amorphous insulators on GaN and silicon carbide", "design": {"channel": "4H-SiC", "host": "Mg", "guest": "Nb", "share": 0.1, "nitrogen": 0}, "what": "one cell of amorphous Mg₀.₉Nb₀.₁O₁.₁₅", "formula": "Mg52Nb6O67", "method": "Quenched from the melt with the learned potential PET-MAD, which also gave the vibrations, and relaxed with its cell in r²SCAN (our DFT code). The gap with vibrations is from one snapshot, so its difference from the gap at rest is noisy. A gap is at Γ. It passes over one filled level for every 20 anions, and up to as many empty ones that are spread over fewer than ten atoms. The optical permittivity is from r²SCAN in VASP.", "check_against_measurements": {"summary": "Barriers for holes were compared with 18 photoemission values from three groups, mostly of simple oxides on GaN. A change of insulator within one group's values was 0.63 eV off, against 1.03 eV for predicting no change, but among the metal oxides alone it was hardly better than predicting no change. Barriers for electrons failed the same check (1.6 eV off, no better than no change), and oxynitrides, the interface's own dipole and the other properties are unchecked.", "properties": {"barrier for holes": {"bar": "missed, with an error in a change of 0.63 eV, where 0.5 was allowed and predicting no change gives 1.03", "least_change_taken_as_resolved": "0.65 eV"}}, "failed": {"barrier for electrons": "an error in a change of 1.63 eV, against a bar of 0.50 and 1.60 for predicting no change"}}, "known_limit": "Against 12 measured cases on GaN and SiC, ten of this method's conduction edges were within about 0.8 eV, as often high as low. MgO's was about 3 eV too low, and that of an oxide of Al and Ti 1.5 eV too high. So a change in the barrier for electrons between insulators was no better than predicting none.", "caveats": ["By our own rule, a cell is partly crystallised if its cations' strongest Bragg peak is over half a perfect crystal's. Glassy ones have 0.15 to 0.4 of it, and some lie between.", "The hybrid's gaps of these glasses can miss those of real films by about 2 eV either way. Silica's is 9.9 eV against a measured 8.9 (Afanas'ev and Stesmans, 2000), and MgO's barriers on GaN are 2.3 eV for holes and 0.1 for electrons, against a measured 1.2 and 2.8 (Supardan and colleagues, 2019)."], "quench_ps": 14.4, "partly_crystallised": false, "density_g_cm3": 3.332, "optical_permittivity_zz": 3.177, "gap_ev": {"r2scan": 3.897, "hse06": 4.881, "dielectric_dependent_pbe0": 6.215, "dielectric_dependent_pbe0_with_vibrations": 6.007}, "cations": {"Mg": {"anions_around": 4.769, "median_bond_angstrom": 2.029}, "Nb": {"anions_around": 5.5, "median_bond_angstrom": 1.948}}, "largest_force_left_ev_angstrom": 0.021, "structure_from_learned_potential": {"lattice_angstrom": [[11.342, 0.0, 0.0], [0.0, 11.342, 0.0], [0.0, 0.0, 11.342]], "sites_fractional": [["Mg", 0.8801, 0.4612, 0.0759], ["O", 0.3116, 0.5507, 0.1216], ["O", 0.3627, 0.2745, 0.6428], ["O", 0.1822, 0.8753, 0.4602], ["O", 0.7089, 0.841, 0.2209], ["O", 0.613, 0.6559, 0.4812], ["O", 0.4143, 0.296, 0.9198], ["Mg", 0.7249, 0.3414, 0.9187], ["O", 0.4596, 0.808, 0.093], ["Mg", 0.775, 0.7836, 0.0567], ["O", 0.8484, 0.7542, 0.6489], ["O", 0.0514, 0.6393, 0.2732], ["O", 0.2165, 0.3755, 0.2838], ["O", 0.5294, 0.8104, 0.7902], ["Mg", 0.2094, 0.6196, 0.9973], ["O", 0.6792, 0.605, 0.7167], ["Mg", 0.3225, 0.9363, 0.3582], ["Mg", 0.5641, 0.5033, 0.7934], ["Mg", 0.6396, 0.5336, 0.0965], ["Mg", 0.6863, 0.8648, 0.8371], ["O", 0.7218, 0.3821, 0.0846], ["Mg", 0.1049, 0.4808, 0.1961], ["Mg", 0.3813, 0.4589, 0.981], ["Mg", 0.9941, 0.9173, 0.9318], ["Mg", 0.551, 0.9705, 0.4625], ["Mg", 0.035, 0.752, 0.6714], ["Mg", 0.0524, 0.4802, 0.8881], ["Nb", 0.7952, 0.8499, 0.5287], ["O", 0.8335, 0.7605, 0.3975], ["Mg", 0.4688, 0.7255, 0.9295], ["Mg", 0.0892, 0.9594, 0.1528], ["Mg", 0.7878, 0.0519, 0.9908], ["Nb", 0.4804, 0.1907, 0.0242], ["O", 0.4545, 0.2934, 0.1556], ["Mg", 0.1959, 0.4371, 0.4404], ["Mg", 0.7094, 0.2264, 0.1564], ["Mg", 0.9662, 0.6876, 0.1329], ["O", 0.2962, 0.7483, 0.9284], ["O", 0.7945, 0.7399, 0.8885], ["O", 0.9948, 0.3352, 0.9734], ["Mg", 0.9254, 0.0067, 0.7145], ["O", 0.5357, 0.1514, 0.4755], ["Mg", 0.7242, 0.5375, 0.5489], ["O", 0.5642, 0.0834, 0.1698], ["Mg", 0.0257, 0.2433, 0.5356], ["O", 0.0397, 0.8899, 0.7715], ["Mg", 0.3444, 0.7064, 0.2077], ["O", 0.236, 0.4987, 0.5995], ["O", 0.5187, 0.1083, 0.759], ["O", 0.239, 0.8526, 0.2075], ["Mg", 0.2895, 0.6106, 0.7426], ["Mg", 0.1839, 0.111, 0.9878], ["O", 0.9335, 0.8549, 0.0813], ["Mg", 0.2196, 0.6861, 0.5174], ["Mg", 0.5444, 0.2423, 0.6409], ["O", 0.3012, 0.986, 0.7569], ["O", 0.8564, 0.488, 0.6493], ["O", 0.7882, 1.0, 0.8218], ["Nb", 0.7178, 0.1756, 0.4571], ["Mg", 0.0309, 0.5018, 0.6225], ["O", 0.6593, 0.2642, 0.3152], ["O", 0.3165, 0.6689, 0.3748], ["Mg", 0.3088, 0.8926, 0.0471], ["Mg", 0.1986, 0.1987, 0.2917], ["O", 0.4481, 0.5713, 0.6857], ["O", 0.5263, 0.5574, 0.9567], ["O", 0.9827, 0.0969, 0.938], ["Nb", 0.0045, 0.2318, 0.8321], ["Mg", 0.2329, 0.3593, 0.7496], ["Mg", 0.9014, 0.3783, 0.361], ["Mg", 0.3487, 0.1495, 0.788], ["O", 0.6383, 0.8807, 0.5864], ["O", 0.4355, 0.4373, 0.4103], ["O", 0.7974, 0.5162, 0.3849], ["O", 0.7285, 0.0149, 0.4016], ["Mg", 0.2526, 0.9137, 0.6099], ["O", 0.7223, 0.1671, 0.6221], ["O", 0.8368, 0.111, 0.1472], ["Mg", 0.374, 0.4349, 0.2447], ["O", 0.4904, 0.8948, 0.3136], ["Mg", 0.9433, 0.6169, 0.4064], ["O", 0.0077, 0.9331, 0.3005], ["O", 0.7967, 0.6261, 0.1332], ["Mg", 0.9784, 0.2209, 0.1141], ["Nb", 0.8337, 0.6097, 0.7885], ["O", 0.2245, 0.7555, 0.678], ["O", 0.6242, 0.345, 0.7753], ["Mg", 0.3394, 0.1434, 0.5046], ["O", 0.6464, 0.1786, 0.9757], ["Mg", 0.7696, 0.3378, 0.673], ["O", 0.007, 0.6149, 0.7783], ["O", 0.6636, 0.9142, 0.0114], ["Mg", 0.4675, 0.953, 0.7092], ["O", 0.0514, 0.6554, 0.5288], ["O", 0.8753, 0.2253, 0.439], ["Mg", 0.4032, 0.4404, 0.5793], ["Nb", 0.5719, 0.9141, 0.1672], ["O", 0.9167, 0.9601, 0.5473], ["O", 0.9625, 0.3745, 0.204], ["O", 0.1907, 0.2113, 0.8474], ["O", 0.0604, 0.3755, 0.7436], ["O", 0.6546, 0.3683, 0.5345], ["O", 0.0513, 0.5674, 0.0419], ["O", 0.999, 0.156, 0.6803], ["Mg", 0.8455, 0.9641, 0.254], ["Mg", 0.7141, 0.658, 0.3072], ["O", 0.3691, 0.0694, 0.0103], ["Mg", 0.2059, 0.8635, 0.8295], ["Mg", 0.0584, 0.0007, 0.4474], ["O", 0.1502, 0.1502, 0.4623], ["Mg", 0.5615, 0.7097, 0.644], ["O", 0.3418, 0.112, 0.3308], ["O", 0.5665, 0.5615, 0.2524], ["O", 0.1236, 0.1339, 0.1498], ["Mg", 0.6852, 0.1379, 0.7924], ["O", 0.1569, 0.9393, 0.9879], ["O", 0.0323, 0.4068, 0.4734], ["Mg", 0.6182, 0.4241, 0.3697], ["Mg", 0.1163, 0.7918, 0.3241], ["Mg", 0.493, 0.1845, 0.3018], ["O", 0.8245, 0.4942, 0.9024], ["O", 0.8326, 0.2502, 0.8185], ["Mg", 0.4745, 0.6113, 0.397], ["O", 0.244, 0.4977, 0.8713], ["O", 0.3955, 0.9691, 0.5375]]}, "structure_after_r2scan": {"lattice_angstrom": [[11.341, 0.036, 0.195], [0.036, 11.105, -0.026], [0.195, -0.026, 11.453]], "sites_fractional": [["Mg", 0.8811, 0.4609, 0.0738], ["O", 0.3087, 0.5492, 0.1191], ["O", 0.3643, 0.2765, 0.6457], ["O", 0.1825, 0.8791, 0.4622], ["O", 0.7055, 0.8368, 0.2215], ["O", 0.6076, 0.6448, 0.4826], ["O", 0.4138, 0.2896, 0.9243], ["Mg", 0.7264, 0.3447, 0.9176], ["O", 0.4576, 0.8009, 0.0943], ["Mg", 0.7745, 0.7802, 0.0543], ["O", 0.8438, 0.7568, 0.6477], ["O", 0.0498, 0.6322, 0.2748], ["O", 0.2177, 0.3827, 0.2848], ["O", 0.5289, 0.8088, 0.7906], ["Mg", 0.2097, 0.6212, 0.998], ["O", 0.6776, 0.5998, 0.7157], ["Mg", 0.3191, 0.9429, 0.3584], ["Mg", 0.5601, 0.4968, 0.7905], ["Mg", 0.6369, 0.5328, 0.0953], ["Mg", 0.6811, 0.8671, 0.84], ["O", 0.7233, 0.3816, 0.0824], ["Mg", 0.1064, 0.4768, 0.1885], ["Mg", 0.379, 0.4559, 0.9802], ["Mg", 0.9953, 0.919, 0.935], ["Mg", 0.5484, 0.9668, 0.4594], ["Mg", 0.0311, 0.7611, 0.6669], ["Mg", 0.0479, 0.488, 0.8845], ["Nb", 0.7931, 0.8531, 0.5255], ["O", 0.8325, 0.7552, 0.3991], ["Mg", 0.471, 0.7224, 0.9302], ["Mg", 0.0923, 0.9577, 0.1576], ["Mg", 0.7851, 0.0512, 0.9918], ["Nb", 0.4805, 0.1861, 0.0296], ["O", 0.4598, 0.2959, 0.1566], ["Mg", 0.187, 0.482, 0.4233], ["Mg", 0.7088, 0.2262, 0.1566], ["Mg", 0.964, 0.6882, 0.1407], ["O", 0.2995, 0.7463, 0.923], ["O", 0.7887, 0.74, 0.8873], ["O", 0.9937, 0.3397, 0.9699], ["Mg", 0.9216, 0.0096, 0.7141], ["O", 0.5397, 0.1503, 0.4771], ["Mg", 0.7243, 0.5323, 0.549], ["O", 0.5633, 0.0806, 0.1758], ["Mg", 0.0311, 0.2543, 0.5357], ["O", 0.0402, 0.896, 0.773], ["Mg", 0.3435, 0.7027, 0.2108], ["O", 0.2311, 0.5064, 0.5952], ["O", 0.5208, 0.1059, 0.7585], ["O", 0.2365, 0.8491, 0.2115], ["Mg", 0.2896, 0.6166, 0.7448], ["Mg", 0.1869, 0.1094, 0.9886], ["O", 0.9286, 0.8561, 0.084], ["Mg", 0.2242, 0.699, 0.5219], ["Mg", 0.5472, 0.2407, 0.6412], ["O", 0.3008, 0.9913, 0.7601], ["O", 0.8602, 0.4885, 0.6437], ["O", 0.7865, 0.0008, 0.8252], ["Nb", 0.7228, 0.1752, 0.4607], ["Mg", 0.0375, 0.508, 0.6219], ["O", 0.6675, 0.2623, 0.3169], ["O", 0.3064, 0.645, 0.3751], ["Mg", 0.3089, 0.8876, 0.048], ["Mg", 0.2007, 0.2048, 0.2934], ["O", 0.4455, 0.565, 0.6853], ["O", 0.5269, 0.5515, 0.955], ["O", 0.9854, 0.0989, 0.9426], ["Nb", 0.0079, 0.2319, 0.8325], ["Mg", 0.232, 0.3621, 0.7492], ["Mg", 0.9027, 0.3731, 0.3553], ["Mg", 0.3538, 0.1545, 0.7916], ["O", 0.6325, 0.8762, 0.5825], ["O", 0.4459, 0.4268, 0.4076], ["O", 0.7934, 0.5111, 0.3816], ["O", 0.7324, 0.0078, 0.4048], ["Mg", 0.244, 0.929, 0.6136], ["O", 0.7274, 0.158, 0.6232], ["O", 0.8355, 0.1087, 0.1453], ["Mg", 0.3778, 0.4362, 0.2456], ["O", 0.4834, 0.882, 0.3161], ["Mg", 0.9434, 0.6047, 0.4129], ["O", 0.0051, 0.9313, 0.3028], ["O", 0.7965, 0.6238, 0.1329], ["Mg", 0.9787, 0.2169, 0.1093], ["Nb", 0.8312, 0.6112, 0.7835], ["O", 0.2257, 0.7632, 0.6788], ["O", 0.6287, 0.3387, 0.7753], ["Mg", 0.3414, 0.1497, 0.505], ["O", 0.6457, 0.1764, 0.9779], ["Mg", 0.7775, 0.3328, 0.6733], ["O", 0.0054, 0.6206, 0.7713], ["O", 0.6591, 0.9111, 0.0146], ["Mg", 0.4659, 0.9513, 0.7059], ["O", 0.0561, 0.6657, 0.5208], ["O", 0.8829, 0.2209, 0.4403], ["Mg", 0.3937, 0.44, 0.5724], ["Nb", 0.5683, 0.9086, 0.1693], ["O", 0.9185, 0.9591, 0.5497], ["O", 0.964, 0.3718, 0.1988], ["O", 0.1918, 0.214, 0.8505], ["O", 0.0618, 0.379, 0.7414], ["O", 0.6649, 0.3583, 0.534], ["O", 0.0505, 0.5722, 0.0402], ["O", 0.004, 0.1589, 0.6796], ["Mg", 0.8452, 0.9602, 0.249], ["Mg", 0.7155, 0.6574, 0.3042], ["O", 0.3702, 0.0619, 0.0184], ["Mg", 0.2073, 0.865, 0.8302], ["Mg", 0.0536, 0.0068, 0.4456], ["O", 0.1519, 0.1523, 0.4625], ["Mg", 0.5613, 0.7061, 0.6444], ["O", 0.3465, 0.1189, 0.3321], ["O", 0.5624, 0.5667, 0.2493], ["O", 0.127, 0.1355, 0.1519], ["Mg", 0.6833, 0.1413, 0.795], ["O", 0.1564, 0.9342, 0.9915], ["O", 0.0283, 0.4214, 0.4655], ["Mg", 0.6255, 0.4249, 0.3723], ["Mg", 0.1091, 0.7868, 0.3349], ["Mg", 0.4979, 0.1936, 0.308], ["O", 0.8289, 0.4956, 0.8985], ["O", 0.8361, 0.2491, 0.819], ["Mg", 0.4735, 0.6087, 0.3957], ["O", 0.2439, 0.4983, 0.8705], ["O", 0.3918, 0.9716, 0.5376]]}, "run_times": ["r²SCAN and HSE06 on the channel's crystal in our DFT code (8 atoms): 8 s on 16 vCPUs (Intel Xeon).", "melt, quench and vibrations of the glass with PET-MAD, 6 runs (125 atoms): 2,268 to 2,381 s each on 4 vCPUs (AMD EPYC).", "r²SCAN relaxation of the glass in our DFT code, 6 runs (125 atoms): 158 to 848 s each on 16 vCPUs (Intel Xeon).", "levels of the glass in our DFT code, once with HSE06 and twice with dielectric-dependent PBE0, 6 runs (125 atoms): 310 to 612 s each on 16 vCPUs (AMD EPYC, Intel Xeon).", "melt and quench of the insulator on the channel with PET-MAD, 10 runs (301 atoms): 1,219 to 1,880 s each on 16 vCPUs (AMD EPYC).", "r²SCAN relaxation of the stack in our DFT code, 10 runs (397 atoms): 190 to 647 s each on 16 vCPUs (Intel Xeon)."]}